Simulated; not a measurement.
{"formula": "Ba2RuH6", "space_group": "Fm-3m", "property": "surface energy and band edges", "of": {"face": "(1 1 0)", "termination": "2 H, with Ba2RuH2 at 1.22 Å beneath it as cut"}, "method": {"name": "r²SCAN on a slab, with HSE06 for the band edges that are marked so", "program": "dft", "known_error": "In our tests on ten faces, ionisation energies were on average 0.4 eV off in HSE06 and 0.8 in r²SCAN, and up to 1.1 and 1.7 too low (MgO), and seven faces' affinities 0.3 and 0.4 eV off on average, and up to 0.9 and 1.2; the surface energy is untested."}, "notes": ["The band edges are the crystal's own, and leave out the face's states in the gap.", "The cut breaks 26.3 Ba–H (2.85 Å) bonds per nm², for the two new faces together.", "The slab is bare and stoichiometric. A learned potential (PET-OMat) chose its cut and starting positions, from which r²SCAN relaxed it, with its middle held. A reconstruction may have been missed.", "The remaining notes are on the crystal's structure and ground state.", "The gap in r²SCAN is typically 20 to 30% too narrow, by our tests."], "values": {"surface_energy_J_per_m2": 0.65, "ionisation_energy_eV": 3.8, "electron_affinity_eV": 1.65, "ionisation_energy_hse06_eV": 4.53, "electron_affinity_hse06_eV": 1.33, "gap_at_face_eV": 1.83, "filled_surface_states_above_valence_top_eV": 0.32, "tensile_surface_stress_averaged_over_directions_N_per_m": 0.4, "outer_atoms_move_out_from_slab_middle_A": {"H": -0.2}}, "structure": {"cell": {"a": 8.031}, "sites": [["Ba", "8c", 0.25, 0.25, 0.25], ["Ru", "4a", 0, 0, 0], ["H", "24e", 0.2151, 0, 0]], "relaxed_in": "r²SCAN", "starting_structure": "a calculated one from the Materials Project", "slab": {"atoms": 54, "thickness_A": 17.0, "surface_cell": {"a": 5.68, "b": 8.03, "gamma": 90.0}}}, "ground_state": {"method": "r²SCAN", "program": "dft", "energy_above_hull_meV_per_atom": 0, "magnetic_order": "none"}, "run_times": {"this_property": ["The learned potential PET-OMat, first guess at the structure, which DFT may not use (9 atoms): 8 s on 4 vCPUs (Intel Xeon).", "The learned potential PET-OMat, screening and relaxations of candidate slabs, 3 runs (at most 128 atoms): from 27 s (1 face) to 2.6 min (9 faces) on 16 vCPUs, summing to 4.2 min.", "r²SCAN relaxation in a fixed cell (27 atoms, 9 k-points, cell with vacuum, 6 steps): 25 s on 4 vCPUs (Intel Xeon).", "r²SCAN relaxation in a fixed cell, 5 runs (cell with vacuum): from 13 s (45 atoms, 9 k-points, 2 steps) to 67 s (81 atoms, 9 k-points, 5 steps) on 16 vCPUs, summing to 3.1 min.", "r²SCAN single point, 9 runs: from 8 s (9 atoms, 108 k-points) to 41 s (36 atoms, 12 k-points, cell with vacuum) on 4 vCPUs (Intel Xeon), summing to 3.3 min.", "r²SCAN single point, 3 runs (cell with vacuum): from 20 s (54 atoms, 8 k-points) to 31 s (81 atoms, 8 k-points) on 16 vCPUs (Intel Xeon), summing to 74 s.", "r²SCAN single point with band energies, 3 runs (cell with vacuum): from 12 s (45 atoms, 16 k-points, bands at 12 k-points) to 45 s (54 atoms, 12 k-points, bands at 22 k-points) on 16 vCPUs, summing to 94 s.", "r²SCAN single point with band energies (9 atoms, 4×4×4 k-mesh, bands at 1 k-point): 6 s on 4 vCPUs (Intel Xeon).", "HSE06 single point (9 atoms, 4×4×4 k-mesh): 7 s on 16 vCPUs (AMD EPYC).", "HSE06 single point, 3 runs (cell with vacuum): from 30 s (27 atoms, 9 k-points) to 71 s (54 atoms, 3 k-points) on 16 vCPUs (Intel Xeon), summing to 2.5 min.", "Together these used 3.6 vCPU-hours.", "These runs were for 3 cuts of its faces together."]}}